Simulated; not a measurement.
{"material": "Ag(111) on Ta-ended Ta₂N(0001) (ε-Fe₂N structure)", "family": "metal films on conducting carbides and nitrides", "design": {"metal": "Ag(111)", "substrate": "Ta2N(0001):Ta"}, "interface": "Ag(111) on Ta-ended Ta₂N(0001) (ε-Fe₂N structure)", "metal_structure": "fcc", "model": "A clean film on a clean face, at 0 K. It is strained to a common cell with at least six of its atoms to a layer, and never to a smaller one or a multiple of that, even where the two lattices match, so it usually meets the face at many different sites. The work of adhesion is the work to part them, or twice the metal's surface energy if that is less. The contact angle follows from it by the Young–Dupré equation.", "method": "r²SCAN+rVV10 with PAW at 450 eV, in the DFT code. The learned potential PET-MAD searched for the face's reconstruction and the film's placing, and DFT relaxed the lowest that it found, with the ceramic's lower half held and the film's outer layers rigid. There is no dipole correction. Each material's crystal and surface energy, and an insulator's band edges, were calculated once beforehand, and aren't among this design's timed runs.", "check_against_measurements": {"summary": "The work of adhesion was compared with published wetting, mostly read at second hand (Samsonov 1980, Xiao 1996, Nicholas 1998, Frage 2002, and others). Nearly all is of liquid drops, whose works were divided by 0.78, the median ratio of the liquids' measured tensions to the calculated surface energies. Only six pairs on these crystals were scored, too few for a verdict. Changes between Ag, Cu, Co and Ni on TiN were 0.89 J/m² off, against 1.68 for predicting none. The one change of substrate was 2.7 J/m² off, against a single doubtful angle for Co on ZrN, so the least change is supported only for a change of metal. On TiN and TiC, Ag, Cu, Co and Sn came out 0.5 to 1.2 J/m² too high. Pairs that reacted in the laboratory or were disputed were left out, though some are allowed here, such as Co on TiC. The angle was not scored, and the height is unchecked. Those six are all on the rock salt structure. Two that were found later, Cu on Mo₂C and Ag on Ti₂SnC, were missed by 0.1 and 0.2 J/m². The second was calculated to wet fully, so its value is just twice silver's surface energy. The other structures are unchecked, as are films of Sb, Bi and compounds.", "properties": {"work of adhesion": {"bar": "missed, with an error in a change of 1.30 J/m² where at most 0.45 was allowed, on 4 independent changes where 8 were needed", "least_change_taken_as_resolved": "1.5 J/m²"}}}, "warnings": ["This face's ending names its highest atoms, or an ionic crystal's highest cation, which needn't make up its whole outer plane."], "work_of_adhesion_J_per_m2": 2.48, "work_to_part_J_per_m2": 3.24, "work_to_part_before_sides_relax_J_per_m2": 3.38, "work_to_part_by_PET_MAD_J_per_m2": 2.86, "given_back_as_sides_relax_J_per_m2": {"film": 0.07, "ceramic": 0.07}, "contact_angle_degrees": 0, "metal_surface_energy_J_per_m2": 1.24, "ceramic_surface_energy_mean_of_both_faces_J_per_m2": 3.24, "first_layer_above_highest_ceramic_atom_angstrom": 2.39, "first_layer_to_nearest_ceramic_atom": {"Ag–Ta": {"least_angstrom": 2.71, "mean_angstrom": 2.79, "film_atoms": 13, "film_atoms_near_the_least": 13, "near_means_within_angstrom": 0.35}, "Ag–N": {"least_angstrom": 3.7, "mean_angstrom": 4.07, "film_atoms": 13, "film_atoms_near_the_least": 6, "near_means_within_angstrom": 0.35}}, "in_the_top_angstrom_of_a_cell_of_the_bare_face": "3 Ta", "area_angstrom2": 96.5, "film_principal_strains": [0.0161, 0.0161], "angle_as_laid_between_film_shortest_in_plane_bond_and_face_shortest_repeat_degrees": 13.9, "k_mesh": [3, 3, 1], "crystals": ["Ta₂N is indexed in P-31m, with a = 5.279 Å, c = 4.921 Å, as DFT relaxed it. It started from the Materials Project's entry mp-1079438, which PET-MAD relaxed first."], "structure_relaxed_by_PET_MAD": {"cell_angstrom": [[10.558, 0.0, 0.0], [5.279, 9.143, 0.0], [0.0, 0.0, 28.83]], "elements": ["Ta", "Ta", "Ta", "Ta", "Ta", "Ta", "Ta", "Ta", "Ta", "Ta", "Ta", "Ta", "N", "N", "N", "N", "Ta", "Ta", "Ta", "Ta", "Ta", "Ta", "Ta", "Ta", "Ta", "Ta", "Ta", "Ta", "N", "N", "N", "N", "N", "N", "N", "N", "Ta", "Ta", "Ta", "Ta", "Ta", "Ta", "Ta", "Ta", "Ta", "Ta", "Ta", "Ta", "N", "N", "N", "N", "Ta", "Ta", "Ta", "Ta", "Ta", "Ta", "Ta", "Ta", "Ta", "Ta", "Ta", "Ta", "N", "N", "N", "N", "N", "N", "N", "N", "Ag", "Ag", "Ag", "Ag", "Ag", "Ag", "Ag", "Ag", "Ag", "Ag", "Ag", "Ag", "Ag", "Ag", "Ag", "Ag", "Ag", "Ag", "Ag", "Ag", "Ag", "Ag", "Ag", "Ag", "Ag", "Ag", "Ag", "Ag", "Ag", "Ag", "Ag", "Ag", "Ag", "Ag", "Ag", "Ag", "Ag", "Ag", "Ag", "Ag", "Ag", "Ag", "Ag", "Ag", "Ag", "Ag", "Ag", "Ag", "Ag", "Ag", "Ag", "Ag"], "positions_angstrom": [[7.007, 6.047, 13.843], [4.159, 1.5, 13.74], [12.469, 6.277, 13.783], [9.699, 1.576, 13.798], [9.831, 7.449, 13.748], [6.836, 3.101, 13.803], [4.458, 7.605, 13.845], [1.699, 3.046, 13.796], [1.834, -0.231, 13.788], [4.396, 4.636, 13.832], [7.121, 0.234, 13.743], [9.73, 4.526, 13.792], [10.555, 9.151, 12.624], [7.932, 4.539, 12.585], [5.306, 9.167, 12.59], [2.608, 4.586, 12.59], [6.158, 7.638, 11.354], [3.51, 3.078, 11.38], [11.419, 7.655, 11.346], [8.789, 3.027, 11.39], [8.78, 6.079, 11.38], [6.139, 1.496, 11.34], [14.061, 6.086, 11.349], [11.46, 1.526, 11.391], [3.553, 0.003, 11.341], [6.175, 4.563, 11.354], [8.824, -0.009, 11.382], [11.426, 4.593, 11.385], [7.922, 7.613, 10.111], [5.267, 3.053, 10.111], [13.2, 7.63, 10.111], [10.557, 3.049, 10.125], [5.28, 6.096, 10.116], [2.646, 1.536, 10.113], [10.547, 6.102, 10.113], [7.923, 1.514, 10.114], [7.039, 6.095, 8.859], [4.4, 1.523, 8.859], [12.318, 6.095, 8.859], [9.678, 1.523, 8.859], [9.678, 7.62, 8.859], [7.039, 3.049, 8.859], [4.4, 7.62, 8.859], [1.76, 3.049, 8.859], [1.759, 0.0, 8.859], [4.398, 4.572, 8.859], [7.038, 0.0, 8.859], [9.677, 4.572, 8.859], [10.558, 9.143, 7.675], [7.919, 4.571, 7.675], [5.279, 9.143, 7.675], [2.64, 4.571, 7.675], [6.182, 7.578, 6.427], [3.543, 3.007, 6.427], [11.461, 7.578, 6.427], [8.822, 3.007, 6.427], [8.822, 6.136, 6.427], [6.182, 1.564, 6.427], [3.543, 6.136, 6.427], [0.903, 1.564, 6.427], [8.752, 9.143, 6.427], [6.113, 4.572, 6.427], [14.032, 9.143, 6.427], [11.392, 4.572, 6.427], [7.919, 7.62, 5.5], [5.28, 3.048, 5.5], [13.198, 7.62, 5.5], [10.558, 3.048, 5.5], [5.279, 6.095, 5.5], [2.64, 1.524, 5.5], [10.558, 6.095, 5.5], [7.919, 1.524, 5.5], [18.822, 12.87, 16.239], [15.847, 12.158, 16.245], [13.18, 11.346, 16.214], [21.018, 10.769, 16.263], [17.892, 10.263, 16.201], [19.471, 15.568, 16.273], [16.484, 14.863, 16.199], [13.746, 14.353, 16.243], [21.639, 13.57, 16.28], [15.001, 9.255, 16.246], [17.379, 17.498, 16.256], [24.989, 17.295, 16.288], [22.265, 16.46, 16.279], [20.355, 12.392, 18.617], [17.488, 11.717, 18.621], [14.666, 10.952, 18.625], [11.848, 10.227, 18.625], [19.52, 9.637, 18.631], [21.132, 15.194, 18.625], [18.253, 14.488, 18.602], [15.415, 13.779, 18.62], [23.187, 13.051, 18.607], [21.967, 18.048, 18.605], [19.102, 17.273, 18.615], [16.202, 16.576, 18.618], [23.948, 15.914, 18.622], [21.951, 11.907, 20.977], [19.109, 11.204, 20.977], [16.266, 10.5, 20.977], [13.424, 9.797, 20.977], [10.581, 9.094, 20.977], [22.763, 14.72, 20.977], [19.921, 14.017, 20.977], [17.078, 13.314, 20.977], [14.236, 12.61, 20.977], [23.576, 17.534, 20.977], [20.733, 16.83, 20.977], [17.89, 16.127, 20.977], [15.048, 15.424, 20.977], [18.703, 12.845, 23.33], [15.86, 12.141, 23.33], [13.018, 11.438, 23.33], [20.733, 10.735, 23.33], [17.891, 10.031, 23.33], [19.515, 15.658, 23.33], [16.672, 14.955, 23.33], [13.83, 14.251, 23.33], [21.545, 13.548, 23.33], [15.048, 9.328, 23.33], [17.484, 17.768, 23.33], [25.2, 17.065, 23.33], [22.357, 16.361, 23.33]]}, "structure_relaxed_by_DFT": {"cell_angstrom": [[10.558, 0.0, 0.0], [5.279, 9.143, 0.0], [0.0, 0.0, 28.83]], "elements": ["Ta", "Ta", "Ta", "Ta", "Ta", "Ta", "Ta", "Ta", "Ta", "Ta", "Ta", "Ta", "N", "N", "N", "N", "Ta", "Ta", "Ta", "Ta", "Ta", "Ta", "Ta", "Ta", "Ta", "Ta", "Ta", "Ta", "N", "N", "N", "N", "N", "N", "N", "N", "Ta", "Ta", "Ta", "Ta", "Ta", "Ta", "Ta", "Ta", "Ta", "Ta", "Ta", "Ta", "N", "N", "N", "N", "Ta", "Ta", "Ta", "Ta", "Ta", "Ta", "Ta", "Ta", "Ta", "Ta", "Ta", "Ta", "N", "N", "N", "N", "N", "N", "N", "N", "Ag", "Ag", "Ag", "Ag", "Ag", "Ag", "Ag", "Ag", "Ag", "Ag", "Ag", "Ag", "Ag", "Ag", "Ag", "Ag", "Ag", "Ag", "Ag", "Ag", "Ag", "Ag", "Ag", "Ag", "Ag", "Ag", "Ag", "Ag", "Ag", "Ag", "Ag", "Ag", "Ag", "Ag", "Ag", "Ag", "Ag", "Ag", "Ag", "Ag", "Ag", "Ag", "Ag", "Ag", "Ag", "Ag", "Ag", "Ag", "Ag", "Ag", "Ag", "Ag"], "positions_angstrom": [[6.988, 6.048, 13.807], [4.163, 1.522, 13.726], [12.454, 6.291, 13.744], [9.698, 1.605, 13.764], [9.813, 7.423, 13.724], [6.825, 3.068, 13.756], [4.467, 7.577, 13.804], [1.671, 3.019, 13.76], [1.859, -0.224, 13.744], [4.408, 4.646, 13.79], [7.138, 0.219, 13.726], [9.754, 4.5, 13.761], [10.556, 9.147, 12.633], [7.926, 4.534, 12.594], [5.311, 9.158, 12.597], [2.609, 4.59, 12.598], [6.163, 7.623, 11.349], [3.518, 3.062, 11.377], [11.429, 7.642, 11.344], [8.789, 3.027, 11.382], [8.79, 6.089, 11.38], [6.144, 1.508, 11.345], [14.07, 6.095, 11.345], [11.46, 1.521, 11.385], [3.542, -0.002, 11.345], [6.164, 4.565, 11.35], [8.808, -0.009, 11.382], [11.43, 4.591, 11.382], [7.922, 7.612, 10.112], [5.273, 3.05, 10.111], [13.202, 7.625, 10.111], [10.559, 3.047, 10.136], [5.281, 6.094, 10.111], [2.645, 1.533, 10.118], [10.547, 6.096, 10.118], [7.924, 1.512, 10.119], [7.039, 6.095, 8.859], [4.4, 1.523, 8.859], [12.318, 6.095, 8.859], [9.678, 1.523, 8.859], [9.678, 7.62, 8.859], [7.039, 3.049, 8.859], [4.4, 7.62, 8.859], [1.76, 3.049, 8.859], [1.759, 0.0, 8.859], [4.398, 4.572, 8.859], [7.038, 0.0, 8.859], [9.677, 4.572, 8.859], [10.558, 9.143, 7.675], [7.919, 4.571, 7.675], [5.279, 9.143, 7.675], [2.64, 4.571, 7.675], [6.182, 7.578, 6.427], [3.543, 3.007, 6.427], [11.461, 7.578, 6.427], [8.822, 3.007, 6.427], [8.822, 6.136, 6.427], [6.182, 1.564, 6.427], [3.543, 6.136, 6.427], [0.903, 1.564, 6.427], [8.752, 9.143, 6.427], [6.113, 4.572, 6.427], [14.032, 9.143, 6.427], [11.392, 4.572, 6.427], [7.919, 7.62, 5.5], [5.28, 3.048, 5.5], [13.198, 7.62, 5.5], [10.558, 3.048, 5.5], [5.279, 6.095, 5.5], [2.64, 1.524, 5.5], [10.558, 6.095, 5.5], [7.919, 1.524, 5.5], [18.85, 12.822, 16.166], [15.851, 12.152, 16.2], [13.166, 11.382, 16.172], [21.013, 10.769, 16.24], [17.88, 10.229, 16.165], [19.464, 15.536, 16.198], [16.518, 14.854, 16.16], [13.773, 14.403, 16.179], [21.671, 13.586, 16.2], [14.943, 9.252, 16.177], [17.38, 17.502, 16.23], [25.005, 17.284, 16.253], [22.247, 16.491, 16.206], [20.362, 12.405, 18.538], [17.49, 11.725, 18.542], [14.667, 10.953, 18.546], [11.86, 10.228, 18.557], [19.516, 9.648, 18.56], [21.132, 15.198, 18.528], [18.256, 14.481, 18.514], [15.408, 13.781, 18.543], [23.191, 13.063, 18.521], [21.953, 18.055, 18.521], [19.106, 17.262, 18.538], [16.195, 16.57, 18.554], [23.933, 15.923, 18.547], [21.948, 11.914, 20.861], [19.105, 11.211, 20.861], [16.262, 10.508, 20.861], [13.42, 9.804, 20.861], [10.578, 9.101, 20.861], [22.76, 14.728, 20.861], [19.917, 14.025, 20.861], [17.075, 13.321, 20.861], [14.232, 12.618, 20.861], [23.572, 17.541, 20.861], [20.729, 16.838, 20.861], [17.887, 16.135, 20.861], [15.044, 15.431, 20.861], [18.699, 12.852, 23.214], [15.856, 12.149, 23.214], [13.014, 11.446, 23.214], [20.729, 10.742, 23.214], [17.887, 10.039, 23.214], [19.511, 15.666, 23.214], [16.668, 14.962, 23.214], [13.826, 14.259, 23.214], [21.541, 13.556, 23.214], [15.044, 9.336, 23.214], [17.481, 17.776, 23.214], [25.196, 17.072, 23.214], [22.354, 16.369, 23.214]]}, "work_of_adhesion_is_capped": "The calculated work to part is larger than the metal's own work of cohesion, so the work of adhesion is the latter. The work to part is the interface's, and a margin of under about 0.1 J/m² doesn't settle which would break first.", "run_times": ["search of a film's placings with PET-MAD (124 atoms): 45 s on 16 vCPUs (Intel Xeon).", "r²SCAN+rVV10 relaxation of a slab, 5 runs (52 to 124 atoms): 129 to 1,454 s each on 16 vCPUs (Intel Xeon)."]}